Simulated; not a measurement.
{"formula": "Pt3Cu5", "space_group": "Cmmm", "property": "relaxed structure and formation energy", "method": {"name": "r²SCAN", "program": "our DFT code", "known_error": "On alloys and other crystals with few anions or none in our tests, it missed measured formation enthalpies by 0.05 eV per atom and volumes by 1.5% on average. Its competing phases and elements may have used one too. Put on one zero, their energies agreed within 0.13 meV per atom in nine of ten, but about one magnetic run in fifty ended in another state."}, "notes": ["A learned potential took the relaxation's first steps, and DFT finished it. No distortion of lower symmetry was looked for, except any that an order of spins or orbitals brings, so the crystal may be unstable against one.", "The values with spin–orbit coupling rest on a further run, with no atom moved. All the others leave it out. In our tests on six compounds, our DFT code and VASP differed by 0.01 eV per atom on average in the coupling's effect on the formation energy.", "The hull is built from a list of measured and predicted phases of these elements, in the same method. Most of those were relaxed by a learned potential and then loosely by DFT, which in a few left the potential's cell as it was.", "In our tests the cohesive energies of 22 transition metals missed by 0.4 eV per atom on average, and a compound carries its elements' errors in proportion.", "The states at the Fermi level are averaged over about 0.1 eV.", "A label such as Pt1 counts that element's sites, in the structure's order.", "The formation energy is relative to fcc Pt and fcc Cu.", "Our list of phases has no other structure of this formula, so none was compared."], "structure": {"cell": {"a": 7.248, "b": 7.577, "c": 3.795}, "sites": [["Pt", "2a", 0, 0, 0], ["Pt", "4j", 0, 0.2601, 0.5], ["Cu", "2b", 0.5, 0, 0], ["Cu", "4e", 0.25, 0.25, 0], ["Cu", "4h", 0.2494, 0, 0.5]], "relaxed_in": "r²SCAN", "before_relaxation": {"source": "a calculated one from the Alexandria database", "space_group": "Cmmm", "cell": {"a": 7.389, "b": 7.651, "c": 3.809}, "sites": [["Pt", "2a", 0, 0, 0], ["Pt", "4j", 0, 0.2593, 0.5], ["Cu", "2b", 0.5, 0, 0], ["Cu", "4e", 0.25, 0.25, 0], ["Cu", "4h", 0.2497, 0, 0.5]]}}, "values": {"formation_energy_eV_per_atom": -0.153, "energy_above_hull_meV_per_atom": 18, "cohesive_energy_eV_per_atom": 4.72, "band_gap_eV": 0.0, "states_at_fermi_level_per_eV_per_atom": 0.45, "unenhanced_sommerfeld_coefficient_mJ_per_K2_per_mol_of_atoms": 1.05, "density_g_per_cm3": 14.39, "volume_Å3_per_atom": 13.03, "magnetic_order": "none", "formation_energy_with_spin_orbit_eV_per_atom": -0.142, "band_gap_with_spin_orbit_eV": 0.0, "states_at_fermi_level_with_spin_orbit_per_eV_per_atom": 0.48, "dimensions_of_bonding": 3, "is_polar": false, "nearest_neighbours_Å": {"Pt–Cu": 2.57, "Cu–Cu": 2.62}, "neighbours": {"Pt1": "8 Cu at 2.62 Å and 4 Pt at 2.74 Å [cuboctahedron]", "Pt2": "10 Cu at 2.57 to 2.67 Å and 2 Pt at 2.74 Å [cuboctahedron]", "Cu1": "8 Cu (4 at 2.62 and 4 at 2.63 Å) and 4 Pt at 2.63 Å [cuboctahedron]", "Cu2": "6 Pt at 2.62 Å and 6 Cu (2 at 2.62 and 4 at 2.68 Å) [cuboctahedron]", "Cu3": "6 Pt (2 at 2.57, 2 at 2.62 and 2 at 2.67 Å) and 6 Cu (2 at 2.63 and 4 at 2.68 Å) [cuboctahedron]"}, "lowest_mixture_of_other_formulas": [{"formula": "PtCu3", "space_group": "Pm-3m", "share_of_atoms": 0.5, "formation_energy_eV_per_atom": -0.158, "structure_is_from": "the Materials Project"}, {"formula": "PtCu", "space_group": "R-3m", "share_of_atoms": 0.5, "formation_energy_eV_per_atom": -0.184, "structure_is_from": "the Materials Project"}], "energy_above_that_mixture_meV_per_atom": 18}, "notes_on_the_results": {"notes": ["The relaxed crystal is itself among the listed phases, one from Alexandria.", "No lower state came from starting with parallel spins."]}, "run_times": {"relaxation_and_ground_state": ["The learned potential PET-MAD, first guess at the structure, which DFT may not use (8 atoms): 14 s on 4 vCPUs (AMD EPYC).", "Our DFT code, r²SCAN single point, 5 runs (8 atoms): from 9 s (90 k-points, spin-polarised) to 17 s (900 k-points) on 4 vCPUs (AMD EPYC), summing to 60 s.", "Our DFT code, r²SCAN relaxation (8 atoms, 350 k-points, 5 steps): 7 s on 16 vCPUs (AMD EPYC).", "Our DFT code, r²SCAN single point with band energies (8 atoms, 448 k-points, bands at 347 k-points): 11 s on 16 vCPUs (AMD EPYC).", "Our DFT code, r²SCAN single point with density of states (8 atoms, 216 k-points, 1,728-point k-mesh for the density of states): 6 s on 16 vCPUs (AMD EPYC).", "Our DFT code, r²SCAN+SOC single point with density of states (8 atoms, 216 k-points, 1,728-point k-mesh for the density of states): 25 s on 16 vCPUs (AMD EPYC).", "Together these used 18 vCPU-minutes."]}}